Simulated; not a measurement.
{"formula": "ZrBeGe", "space_group": "P6_3/mmc", "property": "electric field gradients and quadrupole couplings", "method": {"name": "r²SCAN", "program": "dft", "known_error": "In our tests on 74 crystals, 83 quadrupole couplings of various elements lay typically 10% from the measured ones, and within 25% four times in five, though small ones can be far off."}, "notes": ["The gradients are for atoms at rest. Vzz is the tensor's principal value of largest size. A coupling is the size of eQVzz/h, for the isotope's tabulated quadrupole moment Q (Stone, IAEA, INDC(NDS)-0833, 2021)."], "caution": "Some of these results are doubtful; see the notes after them.", "structure": {"cell": {"a": 3.774, "c": 7.35}, "sites": [["Zr", "2a", 0, 0, 0], ["Be", "2c", "1/3", "2/3", 0.25], ["Ge", "2d", "1/3", "2/3", 0.75]], "relaxed_in": "r²SCAN", "starting_structure": "a calculated one, made by putting other elements into a structure from the Materials Project or the Crystallography Open Database and relaxing it with the learned potential PET-OMat"}, "values": {"sites": {"Zr": {"Vzz_1e21_V_per_m2": -0.15, "asymmetry": 0.0, "isotope": "91Zr", "quadrupole_coupling_size_MHz": 0.627, "highest_NQR_line_MHz": 0.188}, "Be": {"Vzz_1e21_V_per_m2": -0.09, "asymmetry": 0.0, "Vzz_axis": "along c", "isotope": "9Be", "quadrupole_coupling_size_MHz": 0.117, "highest_NQR_line_MHz": 0.059}, "Ge": {"Vzz_1e21_V_per_m2": 1.87, "asymmetry": 0.0, "isotope": "73Ge", "quadrupole_coupling_size_MHz": 8.87, "highest_NQR_line_MHz": 1.48}}}, "ground_state": {"method": "r²SCAN", "program": "dft", "energy_above_hull_meV_per_atom": 0, "magnetic_order": "none"}, "notes_on_the_results": {"notes": ["At Zr and Ge, a coarser mesh of k-points may change the gradient by up to a quarter, or by 0.04 × 10²¹ V/m² where it is small."]}, "run_times": {"this_property": ["r²SCAN single point with electric field gradients, 2 runs (6 atoms): 6 s (2,601 k-points) and 8 s (5,324 k-points) on 4 vCPUs (AMD EPYC)."]}}